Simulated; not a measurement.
{"material": "amorphous SiO₂/largely crystalline HfO₂ with an oxide layer of 50% In and 50% Nb, at 10.9×10¹⁴ cations/cm²", "family": "thinner and thicker dipole layers between amorphous silica and largely crystalline hafnia", "design": {"dopant": "Nb", "codopant": "In", "share": 50, "cations": 12}, "added_cations_1e14_per_cm2": {"In": 5.44, "Nb": 5.44}, "method": "Learned potentials made this structure. NEP89 quenched the two films, and PET-MAD relaxed them, and then, with every mass set to 25 u, melted the middle of the stack at 5000 K, held it at 3200 K for 4.5 ps, cooled it to 1400 K in 9 ps and then to 100 K, and relaxed it. r²SCAN at 500 eV (PAW, Γ point, dipole correction) then relaxed it for up to 12 steps, towards 0.12 eV/Å. Atoms tagged 0 stayed where the potentials put them, and those tagged 2 moved as one body. The undoped stacks' and crystalline oxides' values were calculated beforehand in the DFT code, with the same PAW files. A threshold shift is the vacuum step of a blank, which is the same stack with a layer of HfO₂, less this stack's. The blank's layer has as many cations as this one. What HSE06 adds to the blank is taken from a blank with eight. No cell was tested for whether bonds still join the silica to the hafnia.", "check_against_measurements": "At this dose the method failed its check. With La, Al and Y, mean shifts from the blank were 0.37 V off, where predicting no shift gives 0.29, though the three came out in the measured order. From the stack with no layer, which wasn't the check's zero, they were 0.20 V off. The measured values were interpolated or scaled from other doses, and the other elements and quantities are unchecked at this one. No measured shift was compared for In. No measured shift was compared for Nb.", "limits": "There is no silicon channel, gate metal or fixed charge, and the layer was put at the interface by hand. The potentials have no explicit long-range electrostatics. PET-MAD's energies favour large dipoles more than r²SCAN's do, so it probably exaggerates differences between layers. The slab's free faces can set its gap. The melt's height is fixed by an assumed volume for each oxide, which the added thickness mostly repeats.", "note": "This is one small glass. Its step scatters from glass to glass by 0.6 to 1.2 V, depending on the layer, so only the mean of many is a prediction. A state's shares are as the DFT code divides it among the atoms, and another division would give other shares.", "zero_of_the_shifts": "The blank only adds HfO₂ to HfO₂, which should shift nothing, yet its vacuum step lies 0.41 ± 0.05 V from that of the stack with no layer, for an unknown cause. So the zero of these shifts is unsure by about that much, and those from the blank were mostly more negative than the measured ones. This layer's mean shift is negative from the blank and positive from the stack with no layer, so the calculation doesn't show which way it moves a threshold.", "threshold_shift_of_all_cells_V": {"mean": -0.185, "standard_error": 0.071, "cells": 127, "mean_from_the_stack_with_no_layer": 0.226}, "r2SCAN": {"vacuum_step_hafnia_less_silica_eV": -2.702, "slab_gap_eV": 2.288, "highest_filled_state_shares": {"Si": 0.03, "O": 0.95, "Hf": 0.0, "In": 0.02, "Nb": 0.0}, "lowest_empty_state_shares": {"Si": 0.02, "O": 0.5, "Hf": 0.01, "In": 0.37, "Nb": 0.09}, "threshold_shift_V": 1.039, "largest_force_left_eV_per_angstrom": 0.06, "dopants": {"In": {"effective_coordination_number": 4.42, "oxygen_bond_angstrom": 2.126, "share_of_its_oxygens_on_Si": 0.6, "share_of_its_oxygens_on_Hf": 0.25}, "Nb": {"effective_coordination_number": 4.55, "oxygen_bond_angstrom": 1.924, "share_of_its_oxygens_on_Si": 0.31, "share_of_its_oxygens_on_Hf": 0.62}}, "Si_O_Si_bridges": 38, "oxygens_on_one_Si": 20, "O_O_bonds": 0}, "structure_from_the_learned_potentials": {"cell_angstrom": [10.5, 10.5, 31.0], "elements": "Si O O Si O O O O O O O O O O Si O O O O Si O Si O Si O O O Si O O Si O Si Si O O O O O Si O O Si Si Si Si Si O O O O O O Si Si O O O Si Si Si Si O O O O O O Si Si O O O O O Hf O O Hf Hf O O O Hf Hf O Hf O Hf O O Hf O O O O O O O O O O Hf Hf O Hf O Hf Hf Hf O O Hf O O O O O O O O Hf O O O O O O Hf O O Hf O Hf Hf O Hf O Hf Hf Hf O O O O O O In Nb O In O O O Nb O Nb O O Nb In Nb O In O O O O In O In O O O O O O Nb O O", "tags": "011000001100101101111111010100100110011011101011111001101100001100000110122221121212221222111222221221211121111121112211121121211222111122212122111111111111111111111111111111111111", "positions_angstrom": [[5.218, 5.362, 8.066], [9.687, 7.719, 14.42], [8.226, 3.781, 9.419], [4.324, 3.213, 6.177], [1.137, 1.319, 5.993], [6.629, 0.207, 6.195], [0.399, 10.289, 8.147], [4.559, 6.758, 7.507], [8.869, 6.275, 9.762], [3.026, 2.342, 12.529], [2.836, 3.386, 5.535], [2.194, 7.564, 6.723], [0.943, 8.734, 10.176], [7.838, 1.337, 8.312], [0.886, 2.96, 9.222], [1.77, 7.952, 12.647], [4.456, 1.588, 6.306], [9.082, 7.124, 12.048], [6.586, 5.08, 11.953], [2.047, 4.371, 18.334], [6.776, 7.409, 10.748], [4.234, 10.064, 9.508], [3.479, 0.913, 10.016], [6.782, 5.118, 13.534], [0.028, 6.51, 5.574], [7.886, 1.567, 14.231], [10.154, 7.907, 7.728], [1.122, 9.142, 11.784], [5.563, 3.87, 5.301], [4.366, 4.037, 7.599], [7.198, 6.388, 17.325], [4.326, 9.26, 6.354], [7.028, 4.199, 6.003], [9.346, 4.913, 9.158], [8.937, 8.844, 9.817], [3.38, 8.829, 8.719], [7.637, 2.713, 6.211], [5.014, 9.577, 10.862], [4.345, 6.488, 11.606], [1.472, 2.885, 6.271], [0.339, 4.442, 9.66], [7.268, 9.68, 12.472], [5.688, 9.791, 12.327], [0.607, 7.782, 6.404], [9.518, 6.42, 13.403], [0.201, 0.11, 6.526], [8.396, 7.522, 10.63], [5.472, 5.37, 9.62], [8.104, 5.024, 17.337], [5.852, 6.276, 14.231], [4.992, 8.739, 13.411], [1.792, 2.91, 7.863], [9.182, 0.542, 6.214], [5.76, 6.141, 11.0], [8.549, 2.183, 9.47], [9.522, 5.233, 7.624], [8.227, 1.668, 10.921], [1.504, 2.365, 10.575], [10.381, 8.952, 8.96], [7.81, 1.194, 6.711], [5.103, 0.162, 6.747], [3.623, 8.076, 7.293], [10.078, 2.092, 8.917], [10.295, 9.151, 18.232], [5.194, 0.178, 8.355], [0.514, 9.245, 5.69], [6.644, 5.122, 7.298], [0.252, 3.848, 5.798], [9.777, 5.136, 6.037], [2.582, 1.373, 11.293], [0.358, 5.509, 13.558], [8.309, 4.967, 5.315], [2.3, 4.645, 19.899], [5.324, 8.501, 23.874], [5.326, 5.782, 23.69], [1.828, 7.036, 25.272], [1.827, 5.783, 23.69], [8.882, 10.133, 20.121], [8.627, 5.801, 21.583], [5.322, 1.781, 25.263], [7.084, 9.866, 21.965], [3.572, 0.488, 25.628], [5.603, 5.865, 17.073], [7.073, 9.619, 24.16], [0.075, 4.374, 24.178], [1.822, 3.256, 23.881], [5.296, 5.719, 21.541], [7.071, 2.928, 25.698], [8.821, 1.781, 25.266], [8.824, 3.259, 23.885], [7.03, 4.678, 22.116], [5.79, 8.228, 15.248], [3.682, 7.063, 21.806], [7.073, 8.183, 25.694], [1.818, 0.532, 23.677], [8.828, 5.787, 23.696], [8.821, 0.534, 23.677], [1.826, 8.503, 23.874], [5.18, 1.581, 19.228], [0.072, 2.928, 25.699], [5.322, 0.53, 23.676], [5.413, 2.078, 16.242], [3.574, 4.371, 24.17], [1.96, 5.722, 21.61], [0.058, 5.078, 22.0], [5.402, 0.533, 21.515], [3.576, 8.184, 25.693], [5.438, 0.361, 17.404], [0.066, 8.783, 20.268], [1.692, 0.812, 21.649], [9.094, 7.591, 20.744], [3.586, 4.533, 22.091], [5.325, 7.035, 25.273], [6.103, 3.761, 14.26], [1.508, 7.431, 20.582], [0.079, 1.884, 21.607], [7.071, 0.486, 25.633], [3.578, 5.739, 25.645], [1.277, 9.335, 16.03], [8.714, 2.31, 17.027], [7.516, 7.468, 16.119], [3.575, 9.619, 24.156], [3.496, 9.882, 22.006], [6.861, 1.873, 21.502], [7.075, 5.74, 25.65], [2.646, 5.516, 17.304], [8.825, 8.506, 23.882], [0.27, 9.768, 22.02], [8.679, 1.121, 21.521], [5.325, 3.255, 23.879], [0.082, 5.74, 25.653], [1.821, 1.781, 25.265], [7.14, 10.255, 18.297], [9.007, 0.487, 18.107], [3.412, 8.483, 20.447], [8.889, 2.122, 19.48], [0.076, 9.621, 24.158], [0.07, 0.486, 25.634], [8.827, 7.038, 25.278], [7.22, 8.634, 20.104], [7.074, 4.373, 24.175], [5.258, 9.45, 20.14], [3.572, 2.929, 25.694], [0.079, 8.184, 25.692], [0.585, 1.116, 17.721], [3.487, 1.881, 21.24], [0.861, 3.388, 15.394], [9.801, 1.919, 15.297], [1.721, 10.196, 17.72], [5.31, 0.804, 13.015], [1.124, 5.43, 15.572], [8.325, 5.398, 13.919], [3.912, 7.312, 15.542], [1.813, 10.146, 19.888], [4.107, 2.981, 19.779], [4.461, 6.913, 19.379], [10.076, 8.486, 16.053], [10.388, 1.834, 13.357], [2.643, 8.355, 18.321], [9.121, 3.751, 18.408], [8.909, 0.508, 12.379], [3.943, 7.227, 17.613], [6.735, 7.104, 21.341], [4.65, 4.889, 15.436], [2.076, 10.464, 11.873], [9.184, 10.253, 16.142], [5.269, 4.356, 19.975], [0.117, 6.827, 16.736], [3.442, 7.09, 13.277], [7.294, 7.25, 18.674], [1.424, 3.307, 13.352], [3.408, 0.324, 17.439], [5.128, 8.694, 17.216], [6.055, 10.297, 15.457], [2.915, 5.09, 14.347], [0.462, 4.137, 18.062], [8.758, 4.727, 19.906], [6.11, 1.612, 14.507], [3.044, 3.082, 18.171], [10.225, 9.533, 12.43]]}, "structure_after_r2SCAN": {"cell_angstrom": [10.5, 10.5, 31.0], "elements": "Si O O Si O O O O O O O O O O Si O O O O Si O Si O Si O O O Si O O Si O Si Si O O O O O Si O O Si Si Si Si Si O O O O O O Si Si O O O Si Si Si Si O O O O O O Si Si O O O O O Hf O O Hf Hf O O O Hf Hf O Hf O Hf O O Hf O O O O O O O O O O Hf Hf O Hf O Hf Hf Hf O O Hf O O O O O O O O Hf O O O O O O Hf O O Hf O Hf Hf O Hf O Hf Hf Hf O O O O O O In Nb O In O O O Nb O Nb O O Nb In Nb O In O O O O In O In O O O O O O Nb O O", "tags": "011000001100101101111111010100100110011011101011111001101100001100000110122221121212221222111222221221211121111121112211121121211222111122212122111111111111111111111111111111111111", "positions_angstrom": [[5.218, 5.362, 8.066], [9.784, 7.591, 14.29], [8.242, 3.77, 9.431], [4.324, 3.213, 6.177], [1.137, 1.319, 5.993], [6.629, 0.207, 6.195], [0.399, 10.289, 8.147], [4.559, 6.758, 7.507], [8.879, 6.28, 9.744], [3.04, 2.327, 12.579], [2.836, 3.386, 5.535], [2.194, 7.564, 6.723], [0.912, 8.741, 10.195], [7.838, 1.337, 8.312], [0.898, 2.975, 9.238], [1.682, 8.022, 12.66], [4.456, 1.588, 6.306], [8.964, 7.17, 11.995], [6.59, 5.153, 11.898], [2.074, 4.389, 18.073], [6.739, 7.452, 10.61], [4.224, 10.068, 9.49], [3.446, 0.896, 10.014], [6.806, 5.194, 13.473], [0.028, 6.51, 5.574], [7.833, 1.672, 14.145], [10.154, 7.907, 7.728], [1.042, 9.207, 11.786], [5.563, 3.87, 5.301], [4.366, 4.037, 7.599], [7.296, 6.518, 17.158], [4.326, 9.26, 6.354], [7.028, 4.199, 6.003], [9.344, 4.91, 9.148], [8.915, 8.876, 9.774], [3.38, 8.829, 8.719], [7.637, 2.713, 6.211], [5.025, 9.615, 10.847], [4.361, 6.603, 11.554], [1.472, 2.885, 6.271], [0.335, 4.455, 9.646], [7.189, 9.634, 12.621], [5.635, 9.868, 12.323], [0.607, 7.782, 6.404], [9.524, 6.353, 13.226], [0.201, 0.11, 6.526], [8.353, 7.543, 10.538], [5.438, 5.337, 9.622], [8.179, 5.146, 17.106], [5.969, 6.426, 14.149], [4.853, 8.88, 13.406], [1.792, 2.91, 7.863], [9.182, 0.542, 6.214], [5.749, 6.188, 10.939], [8.516, 2.166, 9.497], [9.522, 5.233, 7.624], [8.041, 1.634, 10.906], [1.621, 2.527, 10.609], [10.381, 8.952, 8.96], [7.81, 1.194, 6.711], [5.103, 0.162, 6.747], [3.623, 8.076, 7.293], [10.103, 2.031, 9.13], [10.254, 9.189, 18.007], [5.194, 0.178, 8.355], [0.514, 9.245, 5.69], [6.644, 5.122, 7.298], [0.252, 3.848, 5.798], [9.777, 5.136, 6.037], [2.602, 1.407, 11.302], [0.368, 5.439, 13.25], [8.309, 4.967, 5.315], [2.303, 4.778, 19.634], [5.282, 8.616, 23.611], [5.283, 5.896, 23.426], [1.785, 7.151, 25.008], [1.784, 5.897, 23.426], [8.893, 10.239, 19.875], [8.583, 5.918, 21.326], [5.28, 1.896, 25.0], [7.062, 10.001, 21.699], [3.53, 0.602, 25.364], [5.709, 6.046, 16.904], [7.031, 9.733, 23.896], [0.032, 4.488, 23.914], [1.779, 3.371, 23.618], [5.279, 5.888, 21.246], [7.028, 3.043, 25.434], [8.778, 1.896, 25.002], [8.781, 3.374, 23.621], [6.981, 4.812, 21.85], [5.858, 8.383, 15.128], [3.613, 7.144, 21.62], [7.031, 8.297, 25.43], [1.775, 0.647, 23.413], [8.786, 5.902, 23.432], [8.778, 0.649, 23.413], [1.784, 8.618, 23.61], [5.004, 1.699, 19.245], [0.029, 3.042, 25.435], [5.28, 0.645, 23.412], [5.403, 2.231, 16.2], [3.531, 4.486, 23.906], [1.903, 5.831, 21.352], [0.026, 5.177, 21.758], [5.335, 0.702, 21.215], [3.533, 8.299, 25.429], [5.358, 0.57, 17.347], [0.035, 8.878, 20.034], [1.648, 0.899, 21.393], [9.076, 7.721, 20.583], [3.576, 4.566, 21.738], [5.282, 7.149, 25.009], [6.059, 3.883, 14.212], [1.47, 7.516, 20.354], [0.058, 1.994, 21.37], [7.028, 0.601, 25.369], [3.535, 5.854, 25.381], [1.192, 9.381, 15.812], [8.718, 2.402, 16.817], [7.681, 7.652, 16.005], [3.532, 9.734, 23.892], [3.45, 9.96, 21.761], [6.848, 1.992, 21.304], [7.032, 5.854, 25.386], [2.788, 5.482, 17.062], [8.782, 8.62, 23.618], [0.224, 9.869, 21.784], [8.645, 1.225, 21.273], [5.282, 3.37, 23.615], [0.04, 5.855, 25.39], [1.778, 1.896, 25.001], [7.1, 10.42, 18.146], [8.988, 0.57, 17.87], [3.378, 8.573, 20.247], [8.869, 2.219, 19.258], [0.033, 9.736, 23.894], [0.027, 0.601, 25.37], [8.784, 7.152, 25.015], [7.202, 8.794, 19.897], [7.031, 4.488, 23.912], [5.215, 9.556, 19.905], [3.529, 3.043, 25.43], [0.036, 8.298, 25.428], [0.554, 1.163, 17.455], [3.433, 1.975, 21.216], [0.91, 3.465, 15.175], [9.851, 2.005, 15.124], [1.678, 10.219, 17.448], [5.311, 0.909, 12.924], [1.143, 5.511, 15.328], [8.374, 5.337, 13.832], [3.976, 7.392, 15.442], [1.773, 10.214, 19.648], [3.953, 3.237, 19.814], [4.498, 6.994, 19.259], [9.98, 8.473, 15.886], [10.309, 1.939, 13.158], [2.661, 8.413, 18.116], [9.134, 3.834, 18.181], [8.799, 0.526, 12.359], [4.02, 7.33, 17.45], [6.717, 7.245, 21.13], [4.619, 5.064, 15.318], [1.985, 10.533, 11.865], [9.156, 10.294, 15.93], [5.273, 4.463, 19.724], [0.233, 6.884, 16.591], [3.41, 7.221, 13.173], [7.386, 7.353, 18.52], [1.35, 3.384, 13.079], [3.364, 0.352, 17.183], [5.188, 8.788, 17.103], [6.005, 10.457, 15.395], [2.931, 5.269, 14.156], [0.484, 4.202, 17.825], [8.788, 4.838, 19.669], [6.068, 1.737, 14.43], [2.996, 3.053, 18.116], [10.138, 9.579, 12.426]]}, "run_times": ["melt and quench of 2 cells with the learned potential PET-MAD, 64 runs (180 atoms): 2,372 to 5,645 s each on 4 vCPUs (AMD EPYC, Intel Xeon).", "r²SCAN relaxation, 128 runs (180 atoms): 135 to 1,018 s each on 16 vCPUs (AMD EPYC, Intel Xeon).", "HSE06 single point, 4 runs (180 atoms): 771 to 895 s each on 16 vCPUs (AMD EPYC)."]}